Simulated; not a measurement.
{"formula": "CdO", "space_group": "Fm-3m", "property": "relaxed structure and ground state", "method": {"name": "r²SCAN", "program": "VASP 6.6.1", "in_general": "The crystal is relaxed with density functional theory in VASP, a plane-wave PAW code, using r²SCAN, a meta-GGA functional, with spin. DFT starts from a learned potential's guess (PET-MAD or PET-OMat) where that lies near the starting structure, and from the starting structure too where the guess goes far. A few collinear magnetic orders are tried wherever a moment survives, and the relaxation keeps the starting symmetry unless such an order lowers it. All this is at 0 K, for perfectly ordered crystals, without zero-point energy, spin–orbit coupling, a Hubbard U or long-range dispersion forces. VASP gives the energies, forces and stresses, and our own optimiser moves the atoms and the cell, with the stress corrected for the finite cutoff."}, "structure": {"cell": {"a": 4.706}, "sites": [["Cd", "4a", 0, 0, 0], ["O", "4b", 0.5, 0.5, 0.5]], "relaxed_in": "r²SCAN", "starting_structure": "a measured one from the Crystallography Open Database", "before_relaxation": {"space_group": "Fm-3m", "cell": {"a": 4.696}, "sites": [["Cd", "4a", 0, 0, 0], ["O", "4b", 0.5, 0.5, 0.5]]}}, "values": {"volume_Å3_per_atom": 13.03, "density_g_per_cm3": 8.18, "formation_energy_eV_per_atom": -1.257, "cohesive_energy_eV_per_atom": 3.19, "band_gap_eV": 0.07, "least_direct_gap_eV": 1.45, "magnetic_order": "none"}, "measured": ["Measured at an unlisted temperature: a = 4.696 Å (Zhang, Physics and Chemistry of Minerals, 1999; COD 9006671). The relaxed volume is 0.6% larger."], "notes_on_the_results": {"notes": ["Relaxed CdO: space group Fm-3m, 2 atoms in the primitive cell, 13.03 Å³ per atom, 8.18 g/cm³", "Neighbours: Cd has 6 O at 2.35 Å [CdO₆ octahedron]. O has 6 Cd at 2.35 Å. The shortest Cd–Cd distance is 3.33 Å.", "Formation energy: −1.257 eV per atom, from hcp Cd (space group P6_3/mmc) and O₂ molecules.", "Cohesive energy: 3.19 eV per atom, from free atoms. The elements' own are Cd 1.07, O 2.81.", "Magnetism: no moments. No lower state came from starting with parallel spins.", "Band gap (r²SCAN): 0.07 eV, indirect, from L to Γ. The least direct gap is 1.45 eV, at Γ."]}, "run_times": {"this_calculation": ["VASP, r²SCAN single point, 3 runs (2 atoms, light settings): from 11 s (8×8×8 k-mesh) to 15 s (6×6×6 k-mesh, spin-polarised) on 4 vCPUs (AMD EPYC), summing to 40 s.", "The learned potential PET-OMat, finite-difference Hessian to precondition DFT's relaxation, 2 runs (2 atoms): 9 s each on 4 vCPUs (AMD EPYC).", "VASP, r²SCAN relaxation, 2 runs (2 atoms): 20 s (16×16×16 k-mesh, 1 step) and 30 s (12×12×12 k-mesh, 2 steps) on 4 vCPUs (AMD EPYC).", "VASP, r²SCAN single point with band energies (2 atoms, 12×12×12 k-mesh, bands at 150 k-points): 28 s on 4 vCPUs (AMD EPYC).", "Together these used 9.1 vCPU-minutes."]}}